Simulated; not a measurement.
{"formula": "LiCu3TiS4", "space_group": "P-43m", "property": "relaxed structure and ground state", "method": {"name": "vdW-DF3-opt2", "program": "VASP 6.6.1", "in_general": "The crystal is relaxed with density functional theory in VASP, a plane-wave PAW code, using vdW-DF3-opt2, a nonlocal van der Waals functional, with spin. DFT starts from a learned potential's guess (PET-MAD or PET-OMat) where that lies near the starting structure, and from the starting structure too where the guess goes far. A few collinear magnetic orders are tried wherever a moment survives, and the relaxation keeps the starting symmetry unless such an order lowers it. All this is at 0 K, for perfectly ordered crystals, without zero-point energy, spin–orbit coupling or a Hubbard U. VASP gives the energies, forces and stresses, and our own optimiser moves the atoms and the cell, with the stress corrected for the finite cutoff."}, "values": {"volume_Å3_per_atom": 18.04, "density_g_per_cm3": 3.82, "formation_energy_eV_per_atom": -0.886, "band_gap_eV": 1.52, "least_direct_gap_eV": 1.94, "magnetic_order": "none"}, "structure": {"cell": {"a": 5.455}, "sites": [["Li", "1a", 0, 0, 0], ["Cu", "3c", 0, 0.5, 0.5], ["Ti", "1b", 0.5, 0.5, 0.5], ["S", "4e", 0.2585, 0.2585, 0.2585]], "relaxed_in": "vdW-DF3-opt2", "starting_structure": "a calculated one, made by putting other elements into a structure from the Materials Project or the Crystallography Open Database and relaxing it with the learned potential PET-OMat", "before_relaxation": {"space_group": "P-43m", "cell": {"a": 5.496}, "sites": [["Li", "1a", 0, 0, 0], ["Cu", "3c", 0, 0.5, 0.5], ["Ti", "1b", 0.5, 0.5, 0.5], ["S", "4e", 0.2599, 0.2599, 0.2599]]}}, "notes_on_the_results": {"notes": ["Relaxed LiCu₃TiS₄: space group P-43m, 9 atoms in the primitive cell, 18.04 Å³ per atom, 3.82 g/cm³", "Neighbours: Li has 4 S at 2.44 Å [LiS₄ tetrahedron]. Cu has 4 S at 2.34 Å and 2 Ti at 2.73 Å [CuS₄ tetrahedron]. Ti has 4 S at 2.28 Å and 6 Cu at 2.73 Å [TiS₄ tetrahedron]. S has 1 Ti at 2.28 Å, 3 Cu at 2.34 Å and 1 Li at 2.44 Å. The shortest Li–Cu distance is 3.86 Å and Cu–Cu 3.86 Å.", "Formation energy: −0.886 eV per atom, from bcc Li (space group Im-3m), fcc Cu (space group Fm-3m), ω-Ti (space group P6/mmm; vdW-DF3-opt2 puts this form 12 meV per atom lower than hcp Ti) and orthorhombic S₈ (space group Fddd).", "Magnetism: no moments survive from a start with parallel spins.", "Band gap (vdW-DF3-opt2): 1.52 eV, indirect, from R to X. The least direct gap is 1.94 eV, at a point near k = (0.17, 0.1, 0). Here k is in the reciprocal axes of the conventional cell."]}, "run_times": {"this_calculation": ["The learned potential PET-MAD, first guess at the structure, which DFT may not use (9 atoms): 12 s on 4 vCPUs (AMD EPYC).", "VASP, vdW-DF3-opt2 single point, 2 runs (9 atoms): 27 s (32 k-points, spin-polarised, light settings) and 31 s (128 k-points) on 16 vCPUs (AMD EPYC).", "The learned potential PET-OMat, finite-difference Hessian to precondition DFT's relaxation (9 atoms): 12 s on 4 vCPUs (AMD EPYC).", "VASP, vdW-DF3-opt2 relaxation (9 atoms, 32 k-points, 3 steps): 67 s on 16 vCPUs (AMD EPYC).", "VASP, vdW-DF3-opt2 single point with band energies (9 atoms, 54 k-points, bands at 107 k-points): 68 s on 16 vCPUs (Intel Xeon).", "Together these used 53 vCPU-minutes."]}}